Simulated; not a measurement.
{"series": "recombinative desorption, as the site changes (reaction: H* + H* → H₂(g); crystal: Si; face: (001)-2×1; cover of the other sites: H; a guest atom: with one Sb atom just under the site)", "what_changes": "the site", "about": "These values are gathered from the members' own records, and the series may have further members that aren't given here. A pair of members is compared in the methods that have both. The methods disagree on it if two put it in opposite orders, each by more than any stated margin, and it's otherwise too close to tell if one is within that margin. Signs are counted likewise. A percentage is null where the mean size is within the margin. Agreement between methods doesn't show that they're right.", "quantities": [{"quantity": "the barrier from the lowest earlier minimum on the surface to the saddle, in eV", "methods_and_checks": ["Plane-wave PAW DFT on slabs in the DFT code, with no zero-point terms. A learned potential proposed the structures, r²SCAN+rVV10 converged them, and any other method is a single point on those. This sort of step missed our check against measurements. Against 6 measured barriers to the desorption of H₂ from Si, Ge and diamond, and of HCl and HBr from Ge, with zero-point terms added and the lowest of our mechanisms for each, r²SCAN+rVV10 was off by 0.33 eV on average (15% of their mean size), and too high in 4. On the same structures the error was 0.34 eV (15%) in HSE06-D3(BJ), 0.43 eV (19%) in rev-vdW-DF2, 0.49 eV (21%) in RPBE. Of 8 differences over 0.3 eV between those cases, r²SCAN+rVV10 had the right sign in 8, and was off by 0.63 eV (39%) on average. Most of the references rest on desorption peaks with an assumed prefactor, and are uncertain by about 15%. The largest misses, on diamond, are each for one mechanism. RPBE has no dispersion term, so can put a state that dispersion binds, as it does a large adsorbed molecule, far too high. The methods' agreement is therefore also counted without it."], "members": [{"member": "at neighbouring atoms of two dimers in one row (Si–H and Si–H)", "note": "Its own record lists a doubt.", "r²SCAN+rVV10": 1.55, "HSE06-D3(BJ)": 1.49, "rev-vdW-DF2": 1.42, "RPBE": 1.42}, {"member": "at the two atoms of one dimer (Si–H and Si–H)", "note": "Its own record lists a doubt.", "r²SCAN+rVV10": 2.25, "HSE06-D3(BJ)": 2.21, "rev-vdW-DF2": 2.09, "RPBE": 2.1}], "agreement": {"margin": 0.03, "all methods but RPBE": {"on_each_member's_sign": {"agree": 2, "disagree": 0}, "on_each_pair's_order": {"agree": 1, "disagree": 0}}, "all methods": {"on_each_member's_sign": {"agree": 2, "disagree": 0}, "on_each_pair's_order": {"agree": 1, "disagree": 0}}, "HSE06-D3(BJ) against r²SCAN+rVV10": {"on_each_member's_sign": {"agree": 2, "disagree": 0}, "on_each_pair's_order": {"agree": 1, "disagree": 0}, "mean_difference": -0.05, "mean_absolute_difference_as_percent_of_the_mean_size": 2.6, "mean_absolute_difference_in_changes_between_members_as_percent_of_their_mean_size": 2.9}, "rev-vdW-DF2 against r²SCAN+rVV10": {"on_each_member's_sign": {"agree": 2, "disagree": 0}, "on_each_pair's_order": {"agree": 1, "disagree": 0}, "mean_difference": -0.145, "mean_absolute_difference_as_percent_of_the_mean_size": 7.6, "mean_absolute_difference_in_changes_between_members_as_percent_of_their_mean_size": 4.3}, "RPBE against r²SCAN+rVV10": {"on_each_member's_sign": {"agree": 2, "disagree": 0}, "on_each_pair's_order": {"agree": 1, "disagree": 0}, "mean_difference": -0.14, "mean_absolute_difference_as_percent_of_the_mean_size": 7.4, "mean_absolute_difference_in_changes_between_members_as_percent_of_their_mean_size": 2.9}}}, {"quantity": "the largest rise on the whole way from the reactants to the products, any desorption included, in eV", "methods_and_checks": ["Plane-wave PAW DFT on slabs in the DFT code, with no zero-point terms. A learned potential proposed the structures, r²SCAN+rVV10 converged them, and any other method is a single point on those. This sort of step missed our check against measurements. Against 6 measured barriers to the desorption of H₂ from Si, Ge and diamond, and of HCl and HBr from Ge, with zero-point terms added and the lowest of our mechanisms for each, r²SCAN+rVV10 was off by 0.33 eV on average (15% of their mean size), and too high in 4. On the same structures the error was 0.34 eV (15%) in HSE06-D3(BJ), 0.43 eV (19%) in rev-vdW-DF2, 0.49 eV (21%) in RPBE. Of 8 differences over 0.3 eV between those cases, r²SCAN+rVV10 had the right sign in 8, and was off by 0.63 eV (39%) on average. Most of the references rest on desorption peaks with an assumed prefactor, and are uncertain by about 15%. The largest misses, on diamond, are each for one mechanism. RPBE has no dispersion term, so can put a state that dispersion binds, as it does a large adsorbed molecule, far too high. The methods' agreement is therefore also counted without it."], "members": [{"member": "at neighbouring atoms of two dimers in one row (Si–H and Si–H)", "note": "Its own record lists a doubt.", "r²SCAN+rVV10": 1.55, "HSE06-D3(BJ)": 1.49, "rev-vdW-DF2": 1.42, "RPBE": 1.42}, {"member": "at the two atoms of one dimer (Si–H and Si–H)", "note": "Its own record lists a doubt.", "r²SCAN+rVV10": 2.25, "HSE06-D3(BJ)": 2.21, "rev-vdW-DF2": 2.09, "RPBE": 2.1}], "agreement": {"margin": 0.03, "all methods but RPBE": {"on_each_member's_sign": {"agree": 2, "disagree": 0}, "on_each_pair's_order": {"agree": 1, "disagree": 0}}, "all methods": {"on_each_member's_sign": {"agree": 2, "disagree": 0}, "on_each_pair's_order": {"agree": 1, "disagree": 0}}, "HSE06-D3(BJ) against r²SCAN+rVV10": {"on_each_member's_sign": {"agree": 2, "disagree": 0}, "on_each_pair's_order": {"agree": 1, "disagree": 0}, "mean_difference": -0.05, "mean_absolute_difference_as_percent_of_the_mean_size": 2.6, "mean_absolute_difference_in_changes_between_members_as_percent_of_their_mean_size": 2.9}, "rev-vdW-DF2 against r²SCAN+rVV10": {"on_each_member's_sign": {"agree": 2, "disagree": 0}, "on_each_pair's_order": {"agree": 1, "disagree": 0}, "mean_difference": -0.145, "mean_absolute_difference_as_percent_of_the_mean_size": 7.6, "mean_absolute_difference_in_changes_between_members_as_percent_of_their_mean_size": 4.3}, "RPBE against r²SCAN+rVV10": {"on_each_member's_sign": {"agree": 2, "disagree": 0}, "on_each_pair's_order": {"agree": 1, "disagree": 0}, "mean_difference": -0.14, "mean_absolute_difference_as_percent_of_the_mean_size": 7.4, "mean_absolute_difference_in_changes_between_members_as_percent_of_their_mean_size": 2.9}}}, {"quantity": "the reaction energy, in eV", "methods_and_checks": ["Plane-wave PAW DFT on slabs in the DFT code, with no zero-point terms. A learned potential proposed the structures, r²SCAN+rVV10 converged them, and any other method is a single point on those. This sort of step missed our check against measurements. Against 6 measured barriers to the desorption of H₂ from Si, Ge and diamond, and of HCl and HBr from Ge, with zero-point terms added and the lowest of our mechanisms for each, r²SCAN+rVV10 was off by 0.33 eV on average (15% of their mean size), and too high in 4. On the same structures the error was 0.34 eV (15%) in HSE06-D3(BJ), 0.43 eV (19%) in rev-vdW-DF2, 0.49 eV (21%) in RPBE. Of 8 differences over 0.3 eV between those cases, r²SCAN+rVV10 had the right sign in 8, and was off by 0.63 eV (39%) on average. Most of the references rest on desorption peaks with an assumed prefactor, and are uncertain by about 15%. The largest misses, on diamond, are each for one mechanism. RPBE has no dispersion term, so can put a state that dispersion binds, as it does a large adsorbed molecule, far too high. The methods' agreement is therefore also counted without it."], "members": [{"member": "at neighbouring atoms of two dimers in one row (Si–H and Si–H)", "note": "Its own record lists a doubt.", "r²SCAN+rVV10": 1.25, "HSE06-D3(BJ)": 1.13, "rev-vdW-DF2": 1.12, "RPBE": 0.96}, {"member": "at the two atoms of one dimer (Si–H and Si–H)", "note": "Its own record lists a doubt.", "r²SCAN+rVV10": 1.23, "HSE06-D3(BJ)": 1.11, "rev-vdW-DF2": 1.1, "RPBE": 0.94}], "agreement": {"margin": 0.03, "all methods but RPBE": {"on_each_member's_sign": {"agree": 2, "disagree": 0}, "on_each_pair's_order": {"agree": 0, "disagree": 0, "too_close_to_tell": 1}}, "all methods": {"on_each_member's_sign": {"agree": 2, "disagree": 0}, "on_each_pair's_order": {"agree": 0, "disagree": 0, "too_close_to_tell": 1}}, "HSE06-D3(BJ) against r²SCAN+rVV10": {"on_each_member's_sign": {"agree": 2, "disagree": 0}, "on_each_pair's_order": {"agree": 0, "disagree": 0, "too_close_to_tell": 1}, "mean_difference": -0.12, "mean_absolute_difference_as_percent_of_the_mean_size": 9.7, "mean_absolute_difference_in_changes_between_members_as_percent_of_their_mean_size": null}, "rev-vdW-DF2 against r²SCAN+rVV10": {"on_each_member's_sign": {"agree": 2, "disagree": 0}, "on_each_pair's_order": {"agree": 0, "disagree": 0, "too_close_to_tell": 1}, "mean_difference": -0.13, "mean_absolute_difference_as_percent_of_the_mean_size": 10.5, "mean_absolute_difference_in_changes_between_members_as_percent_of_their_mean_size": null}, "RPBE against r²SCAN+rVV10": {"on_each_member's_sign": {"agree": 2, "disagree": 0}, "on_each_pair's_order": {"agree": 0, "disagree": 0, "too_close_to_tell": 1}, "mean_difference": -0.29, "mean_absolute_difference_as_percent_of_the_mean_size": 23.4, "mean_absolute_difference_in_changes_between_members_as_percent_of_their_mean_size": null}}}]}